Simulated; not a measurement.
{"formula": "Li2CdSiO4", "space_group": "Pmn2_1", "property": "Seebeck coefficient against doping and temperature", "of": {"carriers": "holes"}, "method": {"name": "Boltzmann equation at a constant relaxation time, on r²SCAN's bands with spin–orbit coupling", "program": "The DFT code and BoltzTraP2 26.3.1", "known_error": "In our only tests with gaps over 1 eV in r²SCAN, on three oxides and TiCoSb, whose gaps reach 2.2 eV, it fell short of all 14 measured coefficients, typically by a third."}, "notes": ["BoltzTraP2 interpolated the bands from 241 k-points that symmetry leaves distinct, and misses further points near the edges by about 1 meV.", "Each mass is that of one parabolic band with as many holes and the same conductivity or Seebeck coefficient.", "The values without an axis are for grains of all orientations side by side.", "While one sign of carrier conducts, the coefficient depends on how the relaxation time changes with energy, and not on its length. The second set of values has scattering in proportion to the density of states, which in doped crystals missed measurements by more, nearly always falling short, and sometimes had the wrong sign.", "Doping only moves the Fermi level in the static crystal's bands, which is crude at 10²¹ per cm³. Phonon drag and polarons are left out, and whether the crystal can be so doped or so heated isn't calculated.", "The remaining notes are on the crystal's structure and ground state.", "The gap in r²SCAN is typically 20 to 30% too narrow, by our tests."], "caution": "Some of these results are doubtful; see the notes after them.", "values": {"net_doping_per_cm3": [1e+18, 1e+19, 1e+20, 1e+21], "seebeck_coefficient_microvolt_per_K": {"300 K": [736, 538, 341, 161], "600 K": [815, 617, 419, 224], "900 K": [848, 650, 452, 254]}, "seebeck_coefficient_with_scattering_by_density_of_states_microvolt_per_K": {"300 K": [664, 466, 271, 101], "600 K": [765, 566, 369, 180], "900 K": [813, 615, 417, 222]}, "seebeck_coefficient_by_axis_microvolt_per_K": {"a": {"300 K": [737, 539, 343, 162], "600 K": [814, 616, 418, 222], "900 K": [848, 650, 452, 254]}, "b": {"300 K": [758, 560, 366, 215], "600 K": [878, 680, 482, 287], "900 K": [896, 698, 500, 300]}, "c": {"300 K": [734, 535, 339, 157], "600 K": [808, 610, 412, 216], "900 K": [841, 642, 444, 246]}}, "conductivity_over_relaxation_time_1e18_per_ohm_m_s": {"300 K": [0.01, 0.1, 1.0, 9.2], "600 K": [0.0076, 0.076, 0.76, 7.1], "900 K": [0.0058, 0.058, 0.58, 5.5]}, "conductivity_over_relaxation_time_by_axis_1e18_per_ohm_m_s": {"a": {"300 K": [0.007, 0.07, 0.69, 6.3], "600 K": [0.0051, 0.051, 0.51, 4.8], "900 K": [0.0039, 0.039, 0.39, 3.7]}, "b": {"300 K": [0.0017, 0.017, 0.17, 1.5], "600 K": [0.0019, 0.019, 0.19, 1.9], "900 K": [0.0019, 0.019, 0.19, 1.9]}, "c": {"300 K": [0.022, 0.22, 2.2, 20], "600 K": [0.016, 0.16, 1.6, 15], "900 K": [0.012, 0.12, 1.2, 11]}}, "fermi_level_below_the_valence_band_top_eV": {"300 K": [-0.16, -0.1, -0.04, 0.04], "600 K": [-0.38, -0.26, -0.14, -0.01], "900 K": [-0.62, -0.44, -0.26, -0.07]}, "conductivity_mass_in_electron_masses": {"300 K": [2.7, 2.7, 2.8, 3.1], "600 K": [3.7, 3.7, 3.7, 4.0], "900 K": [4.8, 4.8, 4.9, 5.1]}, "seebeck_mass_in_electron_masses": {"300 K": [6.5, 6.5, 6.6, 6.8], "600 K": [6.0, 6.0, 6.0, 5.9], "900 K": [5.2, 5.2, 5.2, 5.0]}, "highest_power_factor_over_relaxation_time_1e10_W_per_m_K2_s": {"300 K": 24, "600 K": 36, "900 K": 36}, "doping_at_that_power_factor_per_cm3": {"300 K": 1e+21, "600 K": 1e+21, "900 K": 1e+21}, "seebeck_coefficient_at_that_power_factor_microvolt_per_K": {"300 K": 161, "600 K": 224, "900 K": 254}, "gap_of_these_bands_eV": 3.48}, "structure": {"cell": {"a": 6.505, "b": 5.323, "c": 5.043}, "sites": [["Li", "4b", 0.2495, 0.1703, 0], ["Cd", "2a", 0, 0.3226, 0.4962], ["Si", "2a", 0, 0.6871, 0.0071], ["O", "2a", 0, 0.3854, 0.9329], ["O", "2a", 0, 0.7112, 0.3305], ["O", "4b", 0.2024, 0.8272, 0.8831]], "relaxed_in": "r²SCAN", "starting_structure": "a calculated one from the Materials Cloud three-dimensional crystals database, as copied in the data set Massive Atomic Diversity"}, "ground_state": {"method": "r²SCAN", "program": "dft", "energy_above_hull_meV_per_atom": 0, "magnetic_order": "none"}, "notes_on_the_results": {"notes": ["The bands have a gap of 3.48 eV, against a gap of 3.48 eV without spin–orbit coupling.", "Within 0.3 eV of their top, the valence bands have maxima at the zone-boundary point k = (0.5, 0, 0.5) (one valley, shared by 2 bands), at a point near k = (0.38, 0.5, 0.01) (one valley, in one spin–orbit branch, 0.08 eV lower), at the zone-boundary point k = (0.5, 0.5, 0) (one valley, shared by 3 bands of one spin, 0.09 eV lower) and at a point near k = (0, 0, 0.42) (2 valleys, 0.29 eV lower). Here k is in the reciprocal axes of the conventional cell. Valleys with a barrier of under 15 meV between them count as one. Where the coupling parts the spins, a valley that is named for a point may lie beside it.", "The highest power factor is sought among the dopings of 10¹⁷ to 10²¹ per cm³ that give the coefficient the carriers' own sign, and leave the Fermi level within 0.5 eV of the gap. At 300, 600 and 900 K it is still rising at one of those limits."]}, "run_times": {"this_property": ["r²SCAN+SOC single point with band energies, 3 runs (16 atoms, 72 k-points): from 19 s (bands at 45 k-points) to 36 s (bands at 145 k-points) on 16 vCPUs (AMD EPYC), summing to 80 s.", "BoltzTraP2, band interpolation and Boltzmann transport (16 atoms, 20 bands, 241 irreducible k-points): 10 s on 4 vCPUs (AMD EPYC).", "BoltzTraP2, band interpolation and search for valleys (16 atoms, 20 bands, 241 irreducible k-points): 4 s on 4 vCPUs (AMD EPYC).", "Together these used 22 vCPU-minutes."]}}